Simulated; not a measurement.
{"formula": "Cd2SnGeP4", "space_group": "I-4", "property": "point defect", "of": {"defect": "Sn on Ge's site"}, "method": {"name": "HSE06 supercell at one k-point, with the atoms held where r²SCAN left them after a search in PBEsol, and corrected for its size", "program": "VASP 6.6.1, with our DFT code for the band gap and the permittivities, and pydefect 0.10.1 for the correction", "known_error": "This sort of defect wasn't checked systematically, but donors' levels deeper than 0.1 eV were 0.3 eV from measured ones on average, and anion vacancies' 0.5 eV."}, "notes": ["VASP then ran HSE06 on one of the defect's structures and on the perfect cell, with the atoms held. Those are the states that were stable in r²SCAN or might become so, and the hybrid hasn't tested any other charge. The valence-band top is the perfect cell's highest level, moved by r²SCAN's step from its k-point to the true top, and the gap of 1.4 eV is HSE06's by our DFT code. These values leave out spin–orbit coupling, which hardly changes the ground state's gap.", "An electron that might trap itself beside it wasn't sought. Only the nearest neighbours are listed, so longer bonds may be left out."], "structure": {"cell": {"a": 5.845, "c": 11.227}, "sites": [["Cd", "2a", 0, 0, 0], ["Cd", "2c", 0, 0.5, 0.25], ["Sn", "2b", 0, 0, 0.5], ["Ge", "2d", 0, 0.5, 0.75], ["P", "8g", 0.2293, 0.2649, 0.6309]], "relaxed_in": "r²SCAN", "starting_structure": "a calculated one from the Open Quantum Materials Database"}, "values": {"host_band_gap_eV": 1.4, "stable_charges": [0], "transition_levels": []}, "ground_state": {"method": "r²SCAN", "program": "our DFT code", "energy_above_hull_meV_per_atom": 4, "magnetic_order": "none"}, "notes_on_the_results": {"notes": ["Charges from +2 to −2 were calculated, in a supercell of 48 atoms whose images lie 10.8 Å apart. There, at one mean-value k-point, away from Γ, VASP relaxed 18 defect structures with PBEsol, and then, with r²SCAN, the best at each charge that the defect held. A relaxation stops, often at its first step in the second functional, once it is predicted to gain under 4 meV more in the first or 8 meV in the second, and that gain is counted. One that runs out of steps may have up to 50 meV left. The size correction (after Kumagai and Oba) uses a static permittivity of 13.4.", "The defect is neutral at every Fermi level, with no level found in the gap. No positive state was found to be stable in the gap. No negative state was found to be stable in the gap.", "Counting from the valence-band top, the study from r²SCAN's energies, in the same gap, has no level in the gap.", "At a charge of 0, it has 4 P at 2.49 Å, where Ge had 4 P at 2.34 Å.", "The remaining notes are on the crystal's structure and ground state.", "At its size, the gap in r²SCAN is typically 20 to 40% too narrow, by our tests, and can be under half the real one."]}, "run_times": {"this_property": ["Our DFT code, r²SCAN single point (8 atoms, 4×4×4 k-mesh): 6 s on 4 vCPUs (Intel Xeon 6975P-C).", "Our DFT code, HSE06 single point with band energies (8 atoms, 75 k-points, bands at 3 k-points): 63 s on 16 vCPUs (AMD EPYC).", "Our DFT code, r²SCAN single point with band energies (8 atoms, 5×5×5 k-mesh, bands at 4 k-points): 11 s on 4 vCPUs (AMD EPYC).", "Our DFT code, r²SCAN DFPT Γ-point phonons, permittivity and Born charges with their ground state (8 atoms, 128 k-points, further k-points of its own for the field's response): 97 s on 16 vCPUs (AMD EPYC).", "pydefect, finite-size charge corrections, 17 runs: 2 to 3 s each on 4 vCPUs, summing to 37 s.", "Its runs, timed or not, include those on the perfect crystal, and the semilocal search for the defect's structures."]}}